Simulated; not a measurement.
{"formula": "SrSnTe2", "space_group": "R-3m", "property": "lattice thermal conductivity", "of": {"temperature_K": 300}, "method": {"name": "the phonons' Boltzmann equation with three-phonon, four-phonon and isotope scattering, and wave-like tunnelling between branches, on forces from r²SCAN+rVV10", "program": "The DFT code, phono3py 4.13 and FourPhonon 1.3, with our own scripts for the force constants", "known_error": "In our test of r²SCAN near 300 K on 7 crystals with such strongly damped phonons, it was typically a factor of 1.4 from the measured value, and mostly too low."}, "notes": ["The crystal is taken as perfectly ordered, and any mixing of its elements on one kind of site, as in a solid solution, would usually lower the conductivity, and greatly if their masses differ widely.", "The conductivity is a mean over directions, for the perfect lattice as it is at 0 K, whether or not that survives to this temperature.", "The force constants were fitted to the forces in 108 randomly displaced supercells, with Born charges found by perturbation theory with r²SCAN.", "The strongest bonds set the cubic forces' share, which says little of a loosely held atom.", "The carriers' medians are weighted by the heat that each mode carries, and that of the free path needn't be the product of the other two. These medians follow whichever modes still carry the heat, so more scattering can raise them.", "Branches are counted from the lowest at each wavevector.", "The phonons' mesh has 3,249 wavevectors, and a listed mode's share of the heat is that of all its equivalent wavevectors together. The modes nearest Γ also stand for the longer waves that the mesh misses, so their shares, and those of the lowest frequencies, depend on the mesh. The four-phonon rates are sampled at random, so the lifetime and share of a mode that is scattered mostly that way can be far off.", "Tunnelling between branches is in the conductivity, and is left out of the shares of the heat and of the medians.", "Wavevectors q are in the reciprocal axes of the conventional cell.", "The values leave out spin–orbit coupling.", "The remaining notes are on the crystal's structure and ground state.", "The gap in r²SCAN+rVV10 is typically 20 to 30% too narrow, by our tests.", "With spin–orbit coupling a gap in r²SCAN+rVV10 is usually too narrow, so it needn't be nearer the real one than the gap without."], "caution": "Some of these results are doubtful; see the notes after them.", "values": {"conductivity_W_per_m_K": 1.7, "conductivity_by_axis_W_per_m_K": {"a": 1.6, "b": 1.6, "c": 1.9}, "isotopically_pure_conductivity_W_per_m_K": 1.7, "conductivity_in_100_nm_grains_W_per_m_K": 1.4, "conductivity_by_axis_within_one_100_nm_grain_W_per_m_K": {"a": 1.4, "b": 1.4, "c": 1.5}, "frequency_below_which_heat_is_carried_in_100_nm_grains_cm-1": {"50%": 52, "90%": 89}, "percent_of_heat_by_the_lowest_three_branches_in_100_nm_grains": 56, "lattice_thermal_diffusivity_mm2_per_s": 1.4, "isochoric_heat_capacity_MJ_per_m3_K": 1.17, "heat_carriers": {"median_free_path_nm": 8.7, "median_speed_km_per_s": 1.7, "median_lifetime_ps": 4.8, "percent_of_heat_capacity_that_carries_half_the_heat": 3.9}, "frequency_below_which_heat_is_carried_cm-1": {"50%": 44, "90%": 87}, "percent_of_heat_by_frequency_cm-1": {"0 to 10": 1, "10 to 20": 17, "20 to 30": 15, "30 to 40": 13, "40 to 50": 9, "50 to 60": 8, "60 to 70": 10, "70 to 80": 9, "80 to 90": 10, "90 to 100": 3, "over 100": 5}, "percent_of_heat_by_branch": {"1": 28, "2": 18, "3": 17, "4": 7, "5": 10, "6": 9, "7 to 12": 12}, "modes_that_carry_the_most_heat": [{"branch": 2, "at": "q = (1/19, 0, 0)", "equivalent_wavevectors": 6, "frequency_cm-1": 10, "speed_km_per_s": 2.9, "lifetime_ps": 34, "percent_of_heat": 1.8}, {"branch": 2, "at": "q = (1/19, 0, 1/3)", "equivalent_wavevectors": 6, "frequency_cm-1": 12, "speed_km_per_s": 2.0, "lifetime_ps": 63, "percent_of_heat": 1.6}, {"branch": 1, "at": "q = (0, 1/19, 1/3)", "equivalent_wavevectors": 6, "frequency_cm-1": 11, "speed_km_per_s": 1.9, "lifetime_ps": 65, "percent_of_heat": 1.4}, {"branch": 3, "at": "q = (1/19, 0, 0)", "equivalent_wavevectors": 6, "frequency_cm-1": 16, "speed_km_per_s": 4.0, "lifetime_ps": 13, "percent_of_heat": 1.3}, {"branch": 1, "at": "q = (1/19, 0, 0)", "equivalent_wavevectors": 6, "frequency_cm-1": 9, "speed_km_per_s": 2.4, "lifetime_ps": 34, "percent_of_heat": 1.2}, {"branch": 1, "at": "q = (1/19, 0, 1/3)", "equivalent_wavevectors": 6, "frequency_cm-1": 11, "speed_km_per_s": 1.9, "lifetime_ps": 58, "percent_of_heat": 1.2}, {"branch": 3, "at": "q = (0, 0, 1/3)", "equivalent_wavevectors": 2, "frequency_cm-1": 16, "speed_km_per_s": 3.3, "lifetime_ps": 41, "percent_of_heat": 1.2}, {"branch": 1, "at": "q = (1/19, 1/19, 2/3)", "equivalent_wavevectors": 12, "frequency_cm-1": 20, "speed_km_per_s": 1.5, "lifetime_ps": 63, "percent_of_heat": 1.1}], "heat_capacity_weighted_anharmonic_linewidth_percent_of_frequency": 4.7, "cubic_forces_at_classical_thermal_displacements_percent_of_harmonic": 24, "four_phonon_percent_of_heat_carrying_phonons_scattering": 23, "tunnelling_percent_of_conductivity": 11}, "structure": {"cell": {"a": 4.603, "c": 22.794}, "sites": [["Sr", "3a", 0, 0, 0], ["Sn", "3b", 0, 0, 0.5], ["Te", "6c", 0, 0, 0.2462]], "relaxed_in": "r²SCAN+rVV10", "starting_structure": "a calculated one from the Alexandria database"}, "ground_state": {"method": "r²SCAN+rVV10", "program": "dft", "energy_above_hull_meV_per_atom": 60, "magnetic_order": "none"}, "notes_on_the_results": {"notes": ["The conductivity would be 35% higher without four-phonon scattering, and 1% lower in the relaxation-time approximation.", "Our own correction for the longest sound waves, which phono3py's mesh samples poorly, gives 5% of the conductivity.", "The grains' walls are taken to scatter every phonon. The conductivity in grains includes 0.18 W/(m K) of tunnelling, which was calculated again with the walls' scattering added to the modes' widths. The values by axis within one grain include tunnelling.", "Tunnelling isn't calculated again for the mean values without four-phonon scattering and with one isotope of each element, but is held at 0.18 W/(m K).", "By the fitted force constants, the lowest optical mode at Γ is 53 cm⁻¹, moving the atoms mostly perpendicular to c, with 74% of its kinetic energy on Sn and 16% on Te; and the lowest mode of the waves that double the cell, at q = (0, 0, 3/2), is 39 cm⁻¹, moving the atoms mostly perpendicular to c, with 83% of its kinetic energy on Sn and 17% on Te. Under 40 cm⁻¹ the fit can be off by tens of cm⁻¹, and can hide a weak instability. A mode can be low because its atoms are heavy, so these shares needn't show which atom is held most loosely.", "At 300 K its phonons are strongly damped. Heat then also shifts their frequencies, which is left out, and can change the value by a third or more.", "A separate calculation of its harmonic spectrum, by frozen waves, found no imaginary mode at its own wavevectors.", "The remaining notes are on the crystal's structure and ground state.", "Another structure of this formula, one from OQMD in space group P4/mmm, lies 29 meV per atom below the crystal."]}, "run_times": {"this_property": ["Drawing of randomly displaced supercells: 1 s on 4 vCPUs (AMD EPYC).", "r²SCAN+rVV10 single point, 60 runs: from 14 s (16 atoms, 2×2×2 k-mesh) to 44 s (24 atoms, 8 k-points) on 4 vCPUs (Intel Xeon), summing to 27 min.", "r²SCAN+rVV10 single point, 52 runs: from 8 s (28 atoms, 2×2×2 k-mesh) to 33 s (32 atoms, 18 k-points) on 16 vCPUs (Intel Xeon), summing to 13 min.", "r²SCAN DFPT permittivity and Born charges with their ground state (4 atoms, 196 k-points, further k-points of its own for the field's response): 57 s on 4 vCPUs (Intel Xeon).", "phono3py and FourPhonon, phonon Boltzmann transport with three-phonon scattering and randomly sampled four-phonon processes, after a fit of force constants to given forces (4 atoms, 3,249 three-phonon q-points): 3.2 min on 16 vCPUs (AMD EPYC).", "Together these used 6.2 vCPU-hours."]}}